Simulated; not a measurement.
{"formula": "TlCuTe", "space_group": "P-6m2", "property": "optical response and colour of a metal", "method": {"name": "r²SCAN+rVV10", "program": "dft", "known_error": "In our tests on 21 metals, its reflectance near 633 nm missed the measured one by 4 percentage points in the median, but by 19 to 28 in copper, TiN and AuAl₂, and in an earlier test by 38 in VN."}, "notes": ["The spectrum is that of independent particles, without local fields or spin–orbit coupling. The free electrons' damping isn't calculated, but taken as 0.1 eV. The transitions between bands are smeared by 0.1 eV, and their lifetimes, which would smooth peaks and dips, are left out.", "A reflectance is a flat surface's at normal incidence, and the colour is that of its mirror reflection in daylight. They and ε are means over polarisations. The film is free-standing and has that mean ε, and the sunlight is AM1.5G. The sphere is far smaller than the wavelength, and a value for a range is a mean over photon energy.", "r²SCAN+rVV10 puts the filled d bands of Cu too high, so any transitions from them begin too low, in a true metal by some tenths of an eV.", "The lowest plasmon is taken as the first energy at which ε₁ rises through zero with an ε₂ under 2, or under 5 if that zero is sharp. The strongest peak of energy loss can lie far higher. Over 8 eV ε₁ often grazes zero, so the plasmon can be many eV wide, and another zero could have counted. Its energy hasn't been tested against measurement.", "The remaining notes are on the crystal's structure and ground state.", "r²SCAN+rVV10 puts Cu's and Ag's filled d levels too high, so such a compound's gap is typically 0.6 to 1.1 eV too narrow, and can close."], "structure": {"cell": {"a": 4.371, "c": 4.938}, "sites": [["Tl", "1a", 0, 0, 0], ["Cu", "1d", "1/3", "2/3", 0.5], ["Te", "1f", "2/3", "1/3", 0.5]], "relaxed_in": "r²SCAN+rVV10", "starting_structure": "a calculated one from the Alexandria database"}, "values": {"unscreened_plasma_energy_of_free_electrons_eV": 1.81, "least_unscreened_plasma_energy_over_polarisations_eV": 1.37, "polarisation_of_plasmon_and_onset": "across c", "lowest_plasmon_eV": 12.15, "interband_onset_eV": null, "reflectance_percent": {"450 nm": 53, "550 nm": 43, "633 nm": 38, "650 nm": 37}, "permittivity_at_633_nm": {"ε1": 17, "ε2": 2.8}, "interband_ε2": {"0.5 eV": 1.3, "0.75 eV": 0.41, "1 eV": 0.19, "1.25 eV": 0.15, "1.5 eV": 0.38, "2 eV": 2.9, "3 eV": 23, "5 eV": 9.2}, "colour_CIELAB": {"L*": 71, "a*": -1, "b*": -10, "C*": 10}, "sunlight_absorbed_by_an_opaque_piece_percent": 64, "daylight_through_a_10_nm_film_percent": 34, "width_of_hyperbolic_range_eV": 0.04, "absorption_of_a_small_sphere_in_water_um2_per_um3": {"400 to 700 nm": 5.3, "700 to 1350 nm": 0.37}, "mean_interband_ε2_from_800_to_2500_nm": 0.36}, "ground_state": {"method": "r²SCAN+rVV10", "program": "dft", "energy_above_hull_meV_per_atom": 50, "magnetic_order": "none"}, "notes_on_the_results": {"notes": ["The free electrons' plasma energy is 1.81 eV (2.0 across c and 1.4 along c). The plasmon is given for light polarised across c, where the crystal conducts best. That polarisation's ε₁ first rises through zero at 0.62 eV, but with an ε₂ of 2.6 that is too damped to count as a plasmon. With such a loss a zero counts only if its width is under a fifth of its energy, and this one's width is 0.13 eV, which depends on the assumed damping. The lowest zero that is sharp, or has little loss, is the plasmon at 12.15 eV.", "Up to 8 eV, the mean ε₂ of the transitions between bands has local peaks of 27 at 2.8 eV and 14 at 4.6 eV. For light polarised across c, the ε₂ of the transitions between bands is already over 1 at 0.3 eV, the lowest energy that is looked at, so no onset is given. But it falls under 1 higher up. Counting only energies below 5 eV, it stays there longest from 0.62 eV, and that stretch ends at 1.61 eV. A clear window, in which it stays under 1 just above the plasmon, is looked for only where the plasmon lies under 5 eV.", "Between 0.5 and 5 eV, a small sphere of it in water absorbs with its most prominent peak at 0.56 eV, where its cross-section for each volume is 11 μm² per μm³ and ε is −2.5 + 3.5i for the polarisation that absorbs most. By 5 eV that cross-section has risen further, to 58. The sphere's plasmon needs ε₁ near −3.5 and a small ε₂.", "From 3.17 eV to 3.52 eV, ε₁ is negative for one polarisation and positive for another, and that is the widest of several such stretches. But to count as hyperbolic it has to be larger in size than ε₂ in both, and no such range is 0.05 eV wide. Within that stretch it comes nearest at 3.36 eV, where ε is −2.0 + 14i across c and 2.4 + 12i along c."]}, "run_times": {"this_property": ["r²SCAN+rVV10 single point with independent-particle optics (3 atoms, 900 k-points, 49 bands, k·p interpolation between the k-points): 44 s on 4 vCPUs (Intel Xeon)."]}}